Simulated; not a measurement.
{"formula": "NaLiAlF5", "space_group": "C2/c", "property": "relaxed structure and formation energy", "method": {"name": "r²SCAN", "program": "dft", "known_error": "On oxides and halides in our tests, it missed measured formation enthalpies by 0.07 eV per atom and volumes by 1% on average. Its competing phases and elements may have used any of our builds. Put on one zero, their energies agreed within 0.13 meV per atom in nine of ten, but about one magnetic run in fifty ended in another state."}, "notes": ["A learned potential took the relaxation's first steps, and DFT finished it. No distortion of lower symmetry was looked for, except any that an order of spins or orbitals brings, so the crystal may be unstable against one.", "The hull is built from a list of measured and predicted phases of these elements, in the same method. Most of those were relaxed by a learned potential and then loosely by DFT, which in a few left the potential's cell as it was.", "A label such as F1 counts that element's sites, in the structure's order.", "The formation energy is relative to bcc Na, bcc Li, fcc Al and F₂ molecules.", "Our list of phases has no other structure of this formula, so none was compared.", "The gap of a halide in r²SCAN is typically 25 to 35% too narrow, by our tests."], "structure": {"cell": {"a": 6.389, "b": 8.794, "c": 7.05, "beta": 113.45}, "sites": [["Na", "4e", 0, 0.3339, 0.25], ["Li", "4e", 0, 0.6872, 0.25], ["Al", "4a", 0, 0, 0], ["F", "4e", 0, 0.0604, 0.25], ["F", "8f", 0.096, 0.1888, 0.593], ["F", "8f", 0.209, 0.4451, 0.9197]], "relaxed_in": "r²SCAN", "before_relaxation": {"source": "a calculated one from the Alexandria database", "space_group": "C2/c", "cell": {"a": 6.528, "b": 8.951, "c": 7.195, "beta": 113.69}, "sites": [["Na", "4e", 0, 0.3311, 0.25], ["Li", "4e", 0, 0.6859, 0.25], ["Al", "4a", 0, 0, 0], ["F", "4e", 0, 0.0566, 0.25], ["F", "8f", 0.0886, 0.19, 0.5867], ["F", "8f", 0.2099, 0.4491, 0.9152]]}}, "values": {"formation_energy_eV_per_atom": -3.513, "energy_above_hull_meV_per_atom": 10, "cohesive_energy_eV_per_atom": 4.84, "band_gap_eV": 8.03, "gap_is_direct": true, "least_direct_gap_eV": 8.03, "density_g_per_cm3": 2.78, "volume_Å3_per_atom": 11.35, "magnetic_order": "none", "dimensions_of_bonding": 3, "is_polar": false, "nearest_neighbours_Å": {"Al–F": 1.78, "Li–F": 1.82, "Na–F": 2.38}, "neighbours": {"Na": "7 F at 2.38 to 2.58 Å", "Li": "4 F at 1.82 Å [LiF₄ tetrahedron, angles 100 to 116°]", "Al": "6 F (2 at 1.78, 2 at 1.80 and 2 at 1.84 Å) [AlF₆ octahedron]", "F1": "2 Al at 1.84 Å (146° apart) and 1 Na at 2.40 Å", "F2": "1 Al at 1.80 Å, 1 Li at 1.82 Å and 2 Na at 2.38 and 2.58 Å", "F3": "1 Al at 1.78 Å, 1 Li at 1.82 Å and 1 Na at 2.39 Å"}, "shortest_distances_of_other_pairs_Å": {"Na–Li": 3.11, "Li–Al": 3.27, "Na–Al": 3.31, "Al–Al": 3.52, "Li–Li": 3.86, "Na–Na": 3.98}, "lowest_mixture_of_other_formulas": [{"formula": "Na3Li3Al2F12", "space_group": "Ia-3d", "share_of_atoms": 0.833, "formation_energy_eV_per_atom": -3.454, "structure_is_from": "the Materials Project"}, {"formula": "AlF3", "space_group": "R-3c", "share_of_atoms": 0.167, "formation_energy_eV_per_atom": -3.87, "structure_is_from": "the Materials Project"}], "energy_above_that_mixture_meV_per_atom": 10}, "notes_on_the_results": {"notes": ["Through its 7 F, Na shares edges with 2 Na, 1 Li and 4 Al, and corners with 4 Li. Through its 4 F, Li shares an edge with 1 Na, and corners with 4 Na and 4 Al. Through its 6 F, Al shares edges with 4 Na, and corners with 4 Li and 2 Al (Al–F–Al 146°).", "No moments survive from a start with parallel spins.", "The band gap is direct, at Γ."]}, "run_times": {"relaxation_and_ground_state": ["The learned potential PET-MAD, first guess at the structure, which DFT may not use (16 atoms): 11 s on 4 vCPUs (Intel Xeon).", "r²SCAN single point (16 atoms, 48 k-points, spin-polarised): 21 s on 4 vCPUs (Intel Xeon).", "r²SCAN single point (16 atoms, 245 k-points): 12 s on 16 vCPUs (Intel Xeon).", "r²SCAN relaxation (16 atoms, 48 k-points, 6 steps): 7 s on 16 vCPUs (Intel Xeon).", "r²SCAN single point with band energies (16 atoms, 48 k-points, bands at 114 k-points): 13 s on 16 vCPUs (Intel Xeon).", "r²SCAN single point with band energies (16 atoms, 48 k-points, bands at 5 k-points): 13 s on 4 vCPUs (Intel Xeon).", "Together these used 12 vCPU-minutes."]}}